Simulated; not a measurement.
{"material": "amorphous Ta₅₂Ge₂₆Ti₂₂ oxide", "nominal_atomic_percent": {"Ge": 7.98, "O": 69.33, "Ta": 15.95, "Ti": 6.75}, "how_its_cells_were_made": "The learned potential PET-MAD-S 1.6 cooled 6 melts of about 100 atoms (starting temperature 3600 to 4300 K) at 79 to 94 K/ps, with its pressure corrected to DFT's, to 45% of their starting temperature, and then to 300 K in a few ps. VASP, in r²SCAN+rVV10 without spin, then relaxed each glass's atoms and volume at 0 K. Springs kept the hot anions from pairing. So fast a quench leaves more disorder than a real glass has, and the composition may really crystallise or unmix.", "cell": "Number 3 of 6. One cell's values scatter about the glass's.", "atoms_in_the_cell": {"Ge": 8, "O": 68, "Ta": 16, "Ti": 6}, "structure": {"method": "A learned potential's quench, last relaxed in r²SCAN+rVV10 by our DFT code.", "cubic_cell_side_angstrom": 10.75, "positions_angstrom": {"Ge": [[0.83, 6.27, 9.5], [6.48, 5.64, 0.96], [4.07, 10.17, 9.61], [9.09, 4.38, 10.45], [8.19, 2.79, 7.65], [0.76, 4.61, 6.62], [5.34, 8.26, 1.45], [0.96, 0.01, 1.86]], "O": [[3.32, 5.15, 3.3], [3.39, 2.39, 5.27], [3.71, 1.08, 9.97], [5.09, 7.1, 4.69], [8.11, 10.38, 5.3], [4.0, 7.1, 1.28], [9.99, 7.77, 1.56], [2.72, 9.34, 8.93], [0.54, 7.8, 8.79], [3.99, 5.96, 8.17], [6.91, 2.55, 1.54], [1.82, 2.93, 9.4], [0.33, 0.04, 9.24], [10.58, 5.26, 10.45], [5.85, 9.44, 5.4], [5.15, 10.12, 8.23], [1.15, 2.79, 4.05], [7.63, 9.45, 8.22], [4.01, 1.92, 1.83], [2.37, 5.93, 10.28], [3.64, 8.13, 6.42], [3.32, 10.5, 5.12], [8.11, 5.11, 0.97], [2.03, 3.77, 1.63], [8.89, 2.85, 6.02], [10.1, 4.34, 4.03], [1.82, 0.45, 3.29], [9.92, 9.93, 7.33], [5.18, 9.18, 2.98], [9.18, 7.78, 5.48], [9.05, 1.89, 3.26], [6.38, 7.34, 7.67], [1.83, 5.09, 5.35], [7.56, 10.68, 2.02], [2.55, 8.1, 3.67], [9.62, 2.96, 0.62], [6.1, 6.4, 10.19], [6.62, 3.44, 7.11], [3.87, 3.4, 7.66], [8.23, 3.95, 9.01], [10.73, 0.74, 5.18], [7.01, 8.41, 0.6], [5.65, 3.53, 4.2], [5.56, 1.25, 6.31], [8.21, 0.89, 10.4], [1.76, 0.57, 7.14], [7.46, 5.6, 4.43], [10.71, 9.19, 3.67], [9.78, 1.93, 8.43], [5.24, 4.64, 1.82], [1.55, 9.19, 1.37], [3.89, 4.01, 10.56], [9.96, 10.71, 1.55], [0.15, 6.51, 3.92], [1.36, 1.25, 0.73], [7.96, 8.61, 3.16], [8.71, 6.64, 9.17], [6.26, 6.77, 2.34], [1.49, 6.1, 1.96], [0.81, 2.88, 6.72], [5.99, 0.93, 3.66], [8.96, 9.13, 10.17], [1.41, 5.24, 8.11], [9.91, 5.36, 6.54], [4.74, 9.48, 0.28], [4.97, 5.08, 5.82], [0.97, 8.95, 6.12], [7.68, 1.04, 7.8]], "Ta": [[1.1, 9.44, 7.94], [0.9, 7.86, 2.6], [9.01, 10.73, 8.98], [2.01, 1.15, 5.09], [5.03, 3.1, 6.15], [9.94, 9.57, 5.39], [7.4, 7.75, 9.36], [8.53, 1.64, 1.42], [8.68, 9.12, 1.44], [3.28, 5.36, 1.28], [9.26, 5.99, 4.88], [1.39, 4.68, 3.52], [6.42, 10.48, 6.91], [2.85, 2.31, 0.42], [3.96, 8.82, 4.62], [4.88, 6.76, 6.77]], "Ti": [[3.15, 4.48, 8.89], [6.91, 10.02, 3.78], [0.86, 1.78, 8.32], [5.64, 5.5, 3.89], [5.54, 2.35, 2.74], [9.97, 2.47, 4.65]]}}, "density": {"method": "The volume that VASP's r²SCAN+rVV10 gave after the learned potential's quench.", "known_error": "It was 4% from the measured density (root mean square) in 45 oxide glasses and dense films.", "g_per_cm3": 6.48}, "thermal_conductivity": {"method": "Calculated by the harmonic theory of Allen and Feldman, in r²SCAN+rVV10 without spin, by our plane-wave PAW DFT code. That relaxed the cell's atoms again at its volume, to 0.003 eV/Å, and found its force constants by perturbation theory, at 500 eV and Γ. They were interpolated to 4×4×4 wavevectors, with the long-ranged forces of the Born charges. A mode's diffusivity sums its couplings to the others by the heat flux, and we gave that sum's delta function a Gaussian's standard deviation of 1.2 meV, which is four spacings of the lower half of the modes. The modes have Bose–Einstein statistics, and the structure is frozen at every temperature. Anharmonicity, the long free paths of sound waves, any electrons' heat and a film's interfaces are left out.", "known_error": "It usually reads low, and it failed its check on films. For about 55 bulk oxide glasses at room temperature, it gave a median 0.8 of the measured value, and 0.65 to 1.1 for eight in ten. About a quarter of those were measured as diffusivities, which we multiplied by our own heat capacities. For 19 oxide and nitride films the median was 0.8 too, but that range was 0.5 to 1.6, and it predicted the changes between one laboratory's films no better than assuming none. In–Zn and In–Ga–Zn oxides read 0.45 to 0.75, and no oxide of Hf or Zr could be checked. Other temperatures are nearly unchecked, and the cold values can be much lower still, as Si₃N₄'s was at 100 K.", "at_300_k_w_per_m_k": 0.814, "along_x_y_and_z_at_300_k_w_per_m_k": [0.782, 0.839, 0.82], "by_temperature_w_per_m_k": {"100 K": 0.398, "150 K": 0.554, "200 K": 0.668, "250 K": 0.752, "300 K": 0.814, "400 K": 0.896, "500 K": 0.944, "600 K": 0.974}}, "dielectric_response": {"method": "Perturbation theory in r²SCAN+rVV10 by our DFT code, on a shifted 2×2×2 mesh, with the ions' part from the harmonic modes at Γ. One soft mode can dominate that part in a cell.", "known_error": "These weren't themselves checked against measurements. In 356 oxide cells both constants were a median 2% above those of a method in VASP, whose static constant erred by about 25% against measured oxides. That one was 1.6 to 1.8 times too high for five of nine films with much La or Zr, and only 0.4 to 0.6 of the four highest measured constants, those of Nb₂O₅, SrTa₂O₆, LaLuO₃ and a bismuth borate.", "electronic_dielectric_constant": 4.41, "static_dielectric_constant": 19.5, "mean_born_charges_e": {"Ge": 4.08, "O": -2.42, "Ta": 6.35, "Ti": 5.06}}, "run_times": ["r²SCAN+rVV10 relaxation, perturbation theory with a field and Allen–Feldman sums in our DFT code (98 atoms): 546 s on 16 vCPUs (AMD EPYC)."]}